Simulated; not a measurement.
{"formula": "FeRuIrAl", "space_group": "F-43m", "property": "plasma frequency and Fermi velocity", "method": {"name": "r²SCAN", "program": "The DFT code and BoltzTraP2 26.3.1", "known_error": "In our tests on 28 metals, its plasma frequencies missed the measured ones by 13% in the median and were mostly too high, most of all in the magnets Fe and FeSn, at 1.7 and 2.6 times the measured."}, "notes": ["BoltzTraP2 interpolated the bands from 145 irreducible k-points. The sums over the Fermi surface are at 300 K, without spin–orbit coupling. The plasma frequency is Drude's, unscreened. All electrons are taken to have one mean free path λ, which isn't calculated. Correlations that make electrons heavier are left out.", "These are the figures of the magnetic order that is given, and can change much with that order.", "The remaining notes are on the crystal's structure and ground state.", "r²SCAN puts the magnetic metals Cr, Fe and Co too low in energy beside many of their compounds, so one that has been made can seem unstable, most of all where that element is among its competing phases.", "r²SCAN can give a metal moments that are too large, or that the real one lacks, and can choose the wrong order."], "values": {"plasma_frequency_eV": 4.67, "rms_fermi_velocity_1e5_m_per_s": 5.19, "resistivity_times_mean_free_path_1e-16_ohm_m2": 12.8, "spin_polarisation_of_current_percent": 78}, "structure": {"cell": {"a": 5.971}, "sites": [["Fe", "4a", 0, 0, 0], ["Ru", "4c", 0.25, 0.25, 0.25], ["Ir", "4d", 0.75, 0.75, 0.75], ["Al", "4b", 0.5, 0.5, 0.5]], "relaxed_in": "r²SCAN", "starting_structure": "a calculated one from the Alexandria database"}, "ground_state": {"method": "r²SCAN", "program": "dft", "energy_above_hull_meV_per_atom": 8, "magnetic_order": "ferromagnetic"}, "notes_on_the_results": {"notes": ["The mean plasma frequency is 4.42 eV for the majority spin and 1.53 eV for the minority spin, which add in squares. In these sums the two spins have 0.35 and 0.06 states per eV and atom, with root-mean-square velocities of 5.34 and 4.31 × 10⁵ m/s. With one relaxation time, the current's spin polarisation is 78%, in favour of the majority spin."]}, "run_times": {"this_property": ["r²SCAN single point with band energies, 3 runs (4 atoms, 16×16×16 k-mesh, spin-polarised): from 19 s (bands at 56 k-points) to 31 s (bands at 320 k-points) on 4 vCPUs (AMD EPYC), summing to 70 s.", "BoltzTraP2, band interpolation and Boltzmann transport, 2 runs (4 atoms, 9 bands): 13 s (145 irreducible k-points) and 14 s (56 irreducible k-points) on 4 vCPUs (AMD EPYC).", "Together these used 6.5 vCPU-minutes."]}}